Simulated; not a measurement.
{"formula": "GeTe", "space_group": "R3m", "property": "point defect", "of": {"defect": "La on Ge's site"}, "method": {"name": "r²SCAN+rVV10 supercell at one k-point, searched from several starting structures in PBEsol, corrected for its size, and set against HSE06's band edges, with the energies of the states that are stable or nearly so from a larger supercell of 100 atoms", "program": "VASP 6.6.1, with our DFT code for the band edges and the permittivity, and pydefect 0.10.1 for the correction", "known_error": "Twenty donors' levels were 0.15 eV from measured ones on average, but the seven deeper than 0.1 eV were 0.4 off and the worst 1.4; formation energies were 0.5 eV off for Schottky and Frenkel pairs, nearly all in halides, and a like calculation of neutral oxygen vacancies was 0.8 eV off; those tests had no larger supercell. This method failed a later check on impurities in Ge, which was that check's only host with a gap under 1 eV. It missed 7 of 21 measured levels, and we allowed at most a fifth. With each missed one put at a band edge, it was off by 24% of the gap on average, and a guess of mid-gap by 23%. That leaves out 9 more, which it hadn't settled or hadn't been run for."}, "notes": ["Charges from +1 to −3 were calculated, in a supercell of 50 atoms whose images lie 10.8 Å apart. There, at one mean-value k-point, away from Γ, VASP relaxed 21 defect structures with PBEsol, and then, with r²SCAN+rVV10, the best at each charge that the defect held. A relaxation stops, often at its first step in the second functional, once it is predicted to gain under 4 meV more in the first or 8 meV in the second, and that gain is counted. One that runs out of steps may have up to 50 meV left. The size correction (after Kumagai and Oba) uses a static permittivity of 39 to 104 by axis.", "Only the nearest neighbours are listed, so longer bonds may be left out.", "The remaining notes are on the crystal's structure and ground state.", "A real form can lie above another if it is made at high pressure or temperature. DFT can also misrank two forms, as r²SCAN puts rutile above anatase, and hcp Co above bcc.", "Without spin–orbit coupling, a narrow gap in r²SCAN+rVV10 of a compound of Sb, Te, Hg or Tl can be too wide as well as too narrow."], "caution": "Some of these results are doubtful; see the notes after them.", "structure": {"cell": {"a": 4.172, "c": 10.81}, "sites": [["Ge", "3a", 0, 0, 0], ["Te", "3a", 0, 0, 0.4677]], "relaxed_in": "r²SCAN+rVV10", "starting_structure": "a calculated one from the Materials Project"}, "values": {"host_band_gap_eV": 0.73, "stable_charges": [1, 0], "further_charges_may_be_stable": true, "transition_levels": [{"charges": "+1/0", "above_valence_band_eV": 0.72, "below_conduction_band_eV": 0.0, "kind": "shallow donor"}], "formation_energy_with_fermi_level_at_valence_band_top_eV": {"+1": 1.31, "0": 2.04}, "formation_energy_with_fermi_level_in_mid_gap_eV": 1.67, "growth_for_these_energies": {"favours_the_defect": "most", "chemical_potentials_from_elements_at_0_K_eV": {"La": -4.75, "Ge": 0.0}, "in_equilibrium_with": ["elemental Ge", "solid LaTe₂ from the Materials Project"]}}, "ground_state": {"method": "r²SCAN+rVV10", "program": "our DFT code", "energy_above_hull_meV_per_atom": 24, "magnetic_order": "none"}, "notes_on_the_results": {"notes": ["Aligned by the mean electrostatic potential, HSE06's valence-band top lies 0.09 eV below r²SCAN+rVV10's, and its conduction-band bottom 0.12 eV above r²SCAN+rVV10's, whose gap is 0.52 eV with the supercell's settings. These values leave out spin–orbit coupling, which narrows the ground state's gap by 0.08 eV. Unless it is said below, a deep level stays put while those edges move, so its depth changes by that edge's shift.", "With r²SCAN+rVV10, VASP also relaxed the states that are stable or nearly so in a larger supercell, of 100 atoms whose images lie 14.0 Å apart, and corrected them likewise. That changed their energies by −0.25 eV at +1, −0.10 eV at −1 and +0.07 eV at −2. The results include those changes, while the structures and any other state's energy are the first cell's. Counting from the valence-band top, the first cell alone gave (+1/0) shallow, under 0.01 eV from the conduction-band bottom by a hydrogen-like model. A still larger cell might move the formation energy by up to as much again, either way.", "The level (+1/0) is shallow: no deeper state of its electron was found by a search that began in PBEsol, and a hydrogen-like model with a calculated band mass of 0.19 free-electron masses binds it by under 0.01 eV.", "At a charge of +1, it has 6 Te at 3.12 to 3.22 Å, where Ge had 6 Te at 2.81 to 3.23 Å, and lies 0.4 Å off the site.", "Where La has a partly filled d or f shell, its levels are less sure, since r²SCAN misplaces such a shell. At a charge of −1 the extra electrons spread widely from each of the search's usual starting structures that settled in PBEsol, whose conduction band lies too low. So four distorted starting structures were relaxed again at a k-point where that band lies 0.08 eV higher. The lowest structure that kept those electrons localised wasn't the best at that charge back at the usual k-point. A DX centre isn't ruled out.", "With the Fermi level at the valence-band top, the formation energy is 3.19 eV at a charge of −1, 4.01 eV at −2 and 4.89 eV at −3. By these runs those charges are never stable, and in a larger cell the defect may not keep them.", "The functionals r²SCAN+rVV10, HSE06 and DD-RSH-CAM agree that this defect can turn positive (a donor level), and that it is stable at a charge of +1 and 0. A level counts here however deep it is, and needn't dope the crystal. Further charges may be stable in each. The one level that can be compared is (+1/0): r²SCAN+rVV10, HSE06 and DD-RSH-CAM make it shallow by the same hydrogen-like model, and differ by 1% of the gap. These results aren't independent: each hybrid starts from r²SCAN+rVV10's structures and spins and tries no other charge, and r²SCAN+rVV10 takes HSE06's band edges.", "Across a series of dopants on Ge's site in this crystal, r²SCAN+rVV10 and HSE06 agree on the trend of the levels that both give as values. Among 13 dopants, 33 pairs of those levels have the same charges and lie at least 5% of the gap apart in some functional, and both put 33 of these pairs in the same order. That leaves out any level that one of them doesn't settle, on which they may agree less. On whether a dopant can turn positive, negative, both or neither anywhere in the gap, they agree for 17 of the 21 whose stable charges both give. DD-RSH-CAM has too few of those levels to be compared.", "The remaining notes are on the crystal's structure and ground state.", "The crystal lies 24 meV per atom above another structure of this formula, one from Alexandria in space group R-3m, whose strongest bonds, judged by their lengths, form layers."]}, "run_times": {"this_property": ["Our DFT code, r²SCAN single point, 2 runs (2 atoms): 4 s (9×9×9 k-mesh) and 7 s (196 k-points) on 4 vCPUs (Intel Xeon).", "Our DFT code, r²SCAN single point with band energies, 4 runs (2 atoms): from 4 s (432 k-points, bands at 45 k-points) to 12 s (432 k-points, bands at 249 k-points) on 4 vCPUs, summing to 24 s.", "Our DFT code, HSE06 single point with band energies (2 atoms, 7×7×7 k-mesh, bands at 8 k-points): 24 s on 16 vCPUs (AMD EPYC).", "Our DFT code, r²SCAN DFPT Γ-point phonons, permittivity and Born charges with their ground state (2 atoms, 9×9×9 k-mesh, 18×18×18 k-mesh for the density and further k-points of its own for the field's response): 2.0 min on 4 vCPUs (AMD EPYC).", "pydefect, finite-size charge corrections, 27 runs: 1 to 3 s each on 4 vCPUs (AMD EPYC), summing to 51 s.", "Its runs, timed or not, include those on the perfect crystal, and any on an element, but not those behind its hull of competing phases."]}}